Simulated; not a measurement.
{"formula": "TaNbGe", "space_group": "Pnma", "property": "electric field gradients and quadrupole couplings", "method": {"name": "r²SCAN", "program": "dft", "known_error": "In our tests on 74 crystals, 83 quadrupole couplings of various elements lay typically 10% from the measured ones, and within 25% four times in five, though small ones can be far off."}, "notes": ["The gradients are for atoms at rest. Vzz is the tensor's principal value of largest size. A coupling is the size of eQVzz/h, for the isotope's tabulated quadrupole moment Q (Stone, IAEA, INDC(NDS)-0833, 2021).", "Spin–orbit coupling is left out, which can move the gradients at and beside Ta. In our tests it moved some heavy elements' by next to nothing, and Bi's in Bi₂Se₃ by over half."], "caution": "Some of these results are doubtful; see the notes after them.", "structure": {"cell": {"a": 6.799, "b": 3.543, "c": 8.478}, "sites": [["Ta", "4c", 0.1383, 0.25, 0.0633], ["Nb", "4c", 0.0467, 0.25, 0.6725], ["Ge", "4c", 0.2464, 0.25, 0.3603]], "relaxed_in": "r²SCAN", "starting_structure": "a guess, made by putting other elements into another crystal's structure, and relaxing or resizing it with learned potentials"}, "values": {"sites": {"Ta": {"Vzz_1e21_V_per_m2": -13.4, "asymmetry": 0.67, "isotope": "181Ta", "quadrupole_coupling_size_MHz": 1023, "highest_NQR_line_MHz": 209}, "Nb": {"Vzz_1e21_V_per_m2": 3.47, "asymmetry": 0.84, "Vzz_axis": "at 60° to its shortest bond (to Ge)", "isotope": "93Nb", "quadrupole_coupling_size_MHz": 26.8, "highest_NQR_line_MHz": 4.21}, "Ge": {"Vzz_1e21_V_per_m2": -4.44, "asymmetry": 0.82, "isotope": "73Ge", "quadrupole_coupling_size_MHz": 21.1, "highest_NQR_line_MHz": 3.31}}}, "ground_state": {"method": "r²SCAN", "program": "dft", "energy_above_hull_meV_per_atom": 0, "magnetic_order": "none"}, "notes_on_the_results": {"notes": ["By Löwdin's projections, Nb's d orbitals hold 4.34 electrons, and dxy + dx²−y² − (dxz + dyz)/2 − dz² is +0.10, with z along the axis of Vzz. These counts move charge from anions to cations, so they compare only between sites with like neighbours, and to about 0.03 electron. A positive imbalance makes Vzz more positive, but uneven p orbitals, which aren't counted, often outweigh it.", "At Ta and Ge, a coarser mesh of k-points may change the gradient by up to a quarter, or by 0.04 × 10²¹ V/m² where it is small.", "Where the asymmetry is near 1, Vzz's sign and axis say little."]}, "run_times": {"this_property": ["r²SCAN single point with electric field gradients (12 atoms, 910 k-points): 14 s on 16 vCPUs (AMD EPYC).", "r²SCAN single point with electric field gradients (12 atoms, 400 k-points): 29 s on 4 vCPUs (AMD EPYC).", "r²SCAN single point (12 atoms, 400 k-points): 35 s on 4 vCPUs (AMD EPYC).", "Together these used 8.0 vCPU-minutes."]}}